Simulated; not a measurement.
{"formula": "Ca3Mg2Pt3", "space_group": "P6_3/mcm", "property": "electric field gradients and quadrupole couplings", "method": {"name": "r²SCAN", "program": "dft", "known_error": "These runs use's own PAW data, which differ from the ground state's."}, "notes": ["The gradients are for atoms at rest. Vzz is the tensor's principal value of largest size. A coupling is the size of eQVzz/h, for the isotope's tabulated quadrupole moment Q (Stone, IAEA, INDC(NDS)-0833, 2021).", "Spin–orbit coupling is left out, which can move the gradients at and beside Pt. In our tests it moved some heavy elements' by next to nothing, and Bi's in Bi₂Se₃ by over half.", "We haven't compared a gradient at Pt with measurement, so the known error doesn't cover it."], "caution": "Some of these results are doubtful; see the notes after them.", "structure": {"cell": {"a": 8.309, "c": 5.817}, "sites": [["Ca", "6g", 0.2682, 0, 0.25], ["Mg", "4d", "1/3", "2/3", 0], ["Pt", "6g", 0.6021, 0, 0.25]], "relaxed_in": "r²SCAN", "starting_structure": "a calculated one from the Alexandria database"}, "values": {"sites": {"Ca": {"Vzz_1e21_V_per_m2": 1.3, "asymmetry": 0.98, "isotope": "43Ca", "quadrupole_coupling_size_MHz": 1.28, "highest_NQR_line_MHz": 0.246}, "Mg": {"Vzz_1e21_V_per_m2": -0.03}, "Pt": {"Vzz_1e21_V_per_m2": 17.1, "asymmetry": 0.52, "Vzz_axis": "at right angles to c (towards a neighbouring Ca)"}}}, "ground_state": {"method": "r²SCAN", "program": "dft", "energy_above_hull_meV_per_atom": 86, "magnetic_order": "none"}, "notes_on_the_results": {"notes": ["By Löwdin's projections in the DFT code, Pt's d orbitals hold 9.33 electrons, and dxy + dx²−y² − (dxz + dyz)/2 − dz² is +0.03, with z along the axis of Vzz. These counts move charge from anions to cations, so they compare only between sites with like neighbours, and to about 0.03 electron. A positive imbalance makes Vzz more positive, but uneven p orbitals, which aren't counted, often outweigh it.", "The gradient at Pt is what is left of large parts that cancel.", "At Ca and Mg, a coarser mesh of k-points may change the gradient by up to a quarter, or by 0.04 × 10²¹ V/m² where it is small.", "At Mg the asymmetry comes out as 0.00, and 25Mg's coupling and highest NQR line as 0.145 and 0.044 MHz. Only Vzz is given as a value, and it shows only that the gradient is near zero, since in a metal so small a one may be mostly the k-mesh's noise.", "Where the asymmetry is near 1, Vzz's sign and axis say little."]}, "run_times": {"this_property": ["r²SCAN single point with electric field gradients (16 atoms, 704 k-points): 2.3 min on 4 vCPUs (Intel Xeon).", "r²SCAN single point with electric field gradients on a coarser k-mesh as a check (16 atoms, 324 k-points): 87 s on 4 vCPUs (Intel Xeon).", "r²SCAN single point (16 atoms, 324 k-points): 44 s on 4 vCPUs (Intel Xeon).", "Together these used 18 vCPU-minutes."]}}